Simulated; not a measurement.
{"material": "Ni₂Si on O-terminated diamond(111)", "family": "contacts to diamond", "design": {"semiconductor": "diamond", "face": "(111)", "contact": "Ni2Si", "termination": "O"}, "name": "Ni₂Si on O-terminated diamond(111)", "semiconductor": "diamond", "semiconductor_face": "(111)", "contact": "Ni2Si", "contact_structure": "Co₂Si type", "contact_space_group": "Pnma", "spin": "none, so any magnetic order is left out", "terminating_element": "O", "segregated_element": null, "method": "Periodic cells of alternating semiconductor and contact, each with two interfaces and its own orientation of the contact, which takes the strain. The learned potential PET-MAD chose each cell's endings and arrangement. Our DFT code then relaxed all but the semiconductor's middle in r²SCAN (PAW, 480 eV). A barrier joins r²SCAN's Fermi level to the bulk's HSE06 band edges through the electrostatic potential in that middle, with spin–orbit coupling in the valence edge. It and the interface energy are means of the cell's two interfaces. The interface energy is against the bulk semiconductor and the strained contact, whose strain energy is the learned potential's, at the chemical potentials given, which are in the middle of any range that is left free, and against the pure element for any added atoms. That with no reservoir has each cell at the potentials that favour it least, of those that the two crystals allow. A relaxation has settled once its forces are under 0.12 eV/Å and the next step promises under 0.03 eV, or once they are under 0.35 eV/Å and two steps have gained under 0.03 eV.", "check_against_measurements": {"summary": "This method failed its comparison with measurements on such contacts. Against published hole barriers of 38 contacts on bare or terminated diamond, it was 0.62 eV off (root mean square), and 0.31 eV too high on average. The difference between two contacts or terminations was 0.66 eV off, which ties with the 0.67 eV of predicting none. Compounds and interface energies are unchecked. That comparison came before terminated faces were made to keep their order, and a rerun of most of those cases was no better. The calculated gap is 5.30 eV, against a measured 5.47 (as quoted by Baumann and Nemanich, Journal of Applied Physics 83, 2072, 1998). So these values are this method's, and aren't known to be a real contact's.", "properties": {}}, "notes": ["with one cell, the barrier is that of the arrangement found, and another search could give a different one", "the interface energy includes the added atoms' binding, against their own gas or crystal, so it can be negative", "every interface is clean and at 0 K; the search lets the outer 3 to 4 Å of each crystal mix, which for a reactive metal can take up most or all of the contact, as that may be only 11 Å thick", "the search is short and can miss the lowest arrangement, and the barriers have no image lowering or band bending", "the k-mesh is shifted to leave out the zone's centre, so states at a band's very edge aren't sampled; a negative barrier means that the Fermi level lies in the band, and its size is rough", "VASP supplied the band edges' small steps from the k-mesh to the true extrema, and the spin–orbit shift", "each face has one terminating atom for each of its outer atoms, and the search favoured arrangements that keep that layer on it under the contact"], "electron_barrier_eV": 2.77, "hole_barrier_eV": 2.52, "hse06_band_gap_eV": 5.3, "interface_energy_J_per_m2": -3.75, "interface_energy_with_no_reservoir_J_per_m2": -3.36, "values_are": "means over the cells", "cells_without_a_result": 0, "barrier_standard_error_eV": 0.52, "barrier_standard_error_is": "from the 0.52 eV by which such a contact's cells usually scatter", "chemical_potentials_against_the_elements_eV": {"C": 0.0, "Ni": -0.4, "Si": -0.79}, "cells": [{"contact_face": "(100)", "contact_strains_percent": [2.1, -6.6], "area_angstrom2": 49.4, "formula": "C180Ni42O18Si24", "electron_barrier_eV": 2.77, "hole_barrier_eV": 2.52, "interface_energy_J_per_m2": -3.75, "rough_electron_barriers_at_the_semiconductors_upper_and_lower_faces_from_the_field_in_its_middle_eV": [2.7, 2.85], "k_mesh": [4, 4, 1], "largest_force_eV_per_angstrom": 0.192, "relaxation_settled": true, "thickest_mixed_layer_angstrom": 0.0, "contact_atoms": 66, "contact_atoms_over_3.6_angstrom_from_the_semiconductors": 56, "structure_from_the_learned_potential": {"lattice_angstrom": [[7.553, 0.0, 0.0], [-3.777, 6.541, 0.0], [-2.572, -1.395, 37.818]], "species": ["Ni", "Ni", "Si", "Si", "Si", "Ni", "Si", "Ni", "Ni", "Ni", "Ni", "Ni", "Ni", "Ni", "Ni", "Ni", "Si", "Si", "Si", "Si", "O", "O", "O", "O", "O", "O", "O", "O", "O", "C", "C", "C", "C", "C", "C", "C", "C", "C", "C", "C", "C", "C", "C", "C", "C", "C", "C", "C", "C", "C", "C", "C", "C", "C", "C", "C", "C", "C", "C", "C", "C", "C", "C", "C", "C", "C", "C", "C", "C", "C", "C", "C", "C", "C", "C", "C", "C", "C", "C", "C", "C", "C", "C", "C", "C", "C", "C", "C", "C", "C", "C", "C", "C", "C", "C", "C", "C", "C", "C", "C", "C", "C", "C", "C", "C", "C", "C", "C", "C", "C", "C", "C", "C", "C", "C", "C", "C", "C", "C", "C", "C", "C", "C", "C", "C", "C", "C", "C", "C", "C", "C", "C", "C", "C", "C", "C", "C", "C", "C", "C", "C", "C", "C", "C", "C", "C", "C", "C", "C", "C", "C", "C", "C", "C", "C", "C", "C", "C", "C", "C", "C", "C", "C", "C", "C", "C", "C", "C", "C", "C", "C", "C", "C", "C", "C", "C", "C", "C", "C", "C", "C", "C", "C", "C", "C", "C", "C", "C", "C", "C", "C", "C", "C", "C", "C", "C", "C", "C", "C", "C", "C", "C", "C", "C", "C", "C", "C", "C", "C", "O", "O", "O", "O", "O", "O", "O", "O", "O", "Si", "Si", "Si", "Si", "Ni", "Ni", "Ni", "Ni", "Ni", "Ni", "Ni", "Ni", "Si", "Si", "Si", "Si", "Ni", "Ni", "Ni", "Ni", "Ni", "Ni", "Ni", "Ni", "Si", "Si", "Si", "Si", "Ni", "Ni", "Ni", "Ni", "Ni", "Ni", "Ni", "Ni", "Si", "Si", "Si", "Si", "Ni", "Ni", "Ni", "Ni", "Ni", "Ni"], "cartesian_positions_angstrom": [[5.481, 0.419, -16.852], [1.819, 0.38, -16.922], [3.616, 1.66, -16.325], [1.676, 4.781, -16.194], [-1.975, 4.734, -16.246], [-0.169, 3.347, -16.264], [-0.132, 1.128, -15.837], [-0.142, 6.235, -15.043], [5.328, 2.036, -14.982], [1.919, 2.061, -15.018], [3.558, 3.96, -14.861], [-2.672, 6.189, -14.653], [2.407, 6.227, -14.553], [0.966, 4.139, -14.246], [-1.461, 4.132, -14.175], [-0.093, 1.904, -13.715], [2.378, 2.829, -12.942], [5.197, 1.517, -12.891], [3.909, 5.237, -12.87], [-0.224, 5.692, -12.861], [3.77, 2.159, -12.022], [4.978, 0.022, -12.006], [2.571, 4.322, -11.986], [5.011, 4.375, -11.954], [2.496, 0.013, -11.942], [1.26, 2.172, -11.937], [0.038, 4.371, -11.92], [-1.254, 2.205, -11.906], [7.495, 0.019, -11.919], [2.512, -0.005, -10.535], [-2.517, 4.371, -10.536], [1.26, 2.177, -10.53], [3.776, 2.177, -10.513], [-1.252, 2.18, -10.505], [0.007, 4.356, -10.52], [2.525, 4.357, -10.516], [5.023, 0.004, -10.513], [7.543, -0.011, -10.527], [2.516, 2.909, -10.018], [5.036, 2.914, -10.022], [1.263, 5.089, -10.025], [0.005, 2.908, -10.004], [3.765, 0.725, -10.017], [6.296, 0.726, -10.006], [1.251, 0.719, -10.018], [3.774, 5.086, -10.007], [-1.254, 5.09, -10.013], [2.518, 2.909, -8.471], [0.001, 2.903, -8.47], [5.034, 2.91, -8.473], [1.256, 0.726, -8.477], [6.287, 0.721, -8.47], [1.266, 5.086, -8.479], [3.776, 5.086, -8.479], [3.784, 0.725, -8.479], [-1.262, 5.084, -8.477], [0.003, 5.809, -7.955], [1.254, 3.632, -7.969], [3.773, 3.632, -7.953], [2.524, 1.453, -7.965], [-1.251, 3.628, -7.958], [5.036, 1.456, -7.953], [-2.519, 5.815, -7.963], [2.517, 5.811, -7.956], [-0.006, 1.455, -7.948], [0.003, 5.815, -6.41], [-2.519, 5.818, -6.424], [3.778, 3.637, -6.408], [2.52, 1.457, -6.421], [1.262, 3.635, -6.426], [2.518, 5.824, -6.418], [-1.256, 3.633, -6.418], [5.032, 1.46, -6.416], [-0.002, 1.455, -6.406], [1.258, 6.545, -5.905], [0.005, 4.358, -5.904], [6.292, 2.181, -5.903], [-1.259, 6.544, -5.91], [-3.774, 6.544, -5.895], [1.261, 2.181, -5.91], [2.515, 4.369, -5.908], [-2.512, 4.366, -5.903], [3.773, 2.182, -5.898], [1.262, 2.184, -4.361], [2.513, 4.368, -4.365], [-1.26, 2.184, -4.362], [5.034, 0.005, -4.368], [-0.004, 0.003, -4.356], [0.002, 4.364, -4.357], [2.514, 0.006, -4.372], [3.773, 2.191, -4.356], [5.031, 4.371, -4.366], [5.038, 2.918, -3.85], [3.771, 5.09, -3.858], [6.291, 0.733, -3.844], [0.0, 2.908, -3.855], [-1.26, 5.093, -3.856], [1.255, 0.73, -3.854], [2.515, 2.919, -3.852], [1.258, 5.095, -3.852], [3.774, 0.731, -3.85], [5.036, 2.907, -2.313], [3.777, 5.088, -2.313], [6.294, 0.727, -2.313], [0.0, 2.907, -2.313], [-1.259, 5.088, -2.313], [1.259, 0.727, -2.313], [2.518, 2.907, -2.313], [1.259, 5.088, -2.313], [3.777, 0.727, -2.313], [-1.259, 3.634, -1.799], [-2.518, 5.814, -1.799], [0.0, 1.454, -1.799], [1.259, 3.634, -1.799], [0.0, 5.814, -1.799], [2.518, 1.454, -1.799], [3.777, 3.634, -1.799], [2.518, 5.814, -1.799], [5.036, 1.454, -1.799], [-1.259, 3.634, -0.257], [-2.518, 5.814, -0.257], [0.0, 1.454, -0.257], [1.259, 3.634, -0.257], [0.0, 5.814, -0.257], [2.518, 1.454, -0.257], [3.777, 3.634, -0.257], [2.518, 5.814, -0.257], [5.036, 1.454, -0.257], [0.0, 4.361, 0.257], [-1.259, 6.541, 0.257], [1.259, 2.18, 0.257], [2.518, 4.361, 0.257], [1.259, 6.541, 0.257], [3.777, 2.18, 0.257], [5.036, 4.361, 0.257], [0.0, 0.0, 0.257], [-1.259, 2.18, 0.257], [0.0, 4.361, 1.799], [-1.259, 6.541, 1.799], [1.259, 2.18, 1.799], [2.518, 4.361, 1.799], [1.259, 6.541, 1.799], [3.777, 2.18, 1.799], [5.036, 4.361, 1.799], [0.0, 0.0, 1.799], [-1.259, 2.18, 1.799], [1.259, 5.088, 2.313], [3.777, 0.727, 2.313], [2.518, 2.907, 2.313], [3.777, 5.088, 2.313], [6.294, 0.727, 2.313], [5.036, 2.907, 2.313], [-1.259, 5.088, 2.313], [1.259, 0.727, 2.313], [0.0, 2.907, 2.313], [1.255, 5.088, 3.85], [3.774, 0.728, 3.854], [2.521, 2.907, 3.852], [3.777, 5.088, 3.852], [6.294, 0.726, 3.851], [5.037, 2.904, 3.847], [-1.26, 5.084, 3.852], [1.259, 0.728, 3.857], [-0.002, 2.904, 3.853], [-0.003, 5.815, 4.363], [5.035, 1.453, 4.361], [-1.262, 3.63, 4.363], [1.261, 3.632, 4.362], [-0.001, 1.452, 4.368], [2.517, 5.812, 4.365], [-2.518, 5.814, 4.368], [3.781, 3.632, 4.365], [2.519, 1.456, 4.369], [-0.003, 5.815, 5.902], [-1.268, 3.636, 5.902], [5.028, 1.46, 5.9], [2.515, 5.816, 5.902], [1.256, 3.635, 5.906], [-2.52, 5.818, 5.91], [-0.003, 1.46, 5.912], [3.773, 3.636, 5.911], [2.512, 1.449, 5.917], [5.032, 0.007, 6.409], [-0.008, 4.36, 6.42], [-2.524, 4.366, 6.422], [-0.004, 0.001, 6.422], [-1.259, 6.535, 6.425], [2.516, 4.364, 6.422], [1.259, 2.185, 6.432], [6.285, 2.186, 6.421], [3.773, 2.179, 6.424], [1.26, 6.536, 7.938], [0.005, 4.36, 7.962], [2.512, 4.365, 7.958], [3.771, 6.541, 7.962], [-1.259, 6.544, 7.965], [5.03, 4.365, 7.969], [1.251, 2.182, 7.98], [6.293, 2.181, 7.965], [3.769, 2.18, 7.982], [-1.254, 5.086, 8.451], [1.261, 5.093, 8.476], [3.782, 0.716, 8.459], [6.286, 0.727, 8.466], [1.258, 0.723, 8.463], [5.033, 2.911, 8.463], [-0.004, 2.913, 8.481], [2.515, 2.913, 8.475], [3.765, 5.09, 8.483], [1.258, 5.08, 9.882], [6.274, 0.765, 9.86], [1.248, 0.722, 9.857], [3.772, 5.108, 9.892], [-0.027, 2.916, 9.894], [2.559, 2.91, 9.899], [-1.245, 5.083, 9.938], [3.758, 0.649, 9.945], [5.028, 2.965, 9.953], [1.414, 6.473, 10.741], [3.649, 3.765, 10.836], [2.323, 0.022, 10.855], [-1.158, 3.563, 10.9], [1.297, 2.592, 11.448], [0.53, 0.338, 12.326], [-2.459, 4.563, 12.595], [1.068, 4.924, 12.597], [5.792, 0.613, 12.704], [3.139, 0.551, 12.843], [-0.654, 2.948, 12.99], [3.043, 3.296, 12.995], [3.038, 5.449, 13.784], [1.292, 1.975, 13.632], [-0.706, 5.066, 14.004], [4.826, 2.166, 13.897], [-2.487, 6.37, 14.531], [4.739, -0.082, 14.749], [1.212, 3.919, 14.899], [4.605, 4.063, 15.059], [-0.683, 1.321, 14.973], [2.928, 1.613, 15.199], [2.883, 5.601, 16.129], [-0.825, 5.562, 16.272], [2.931, 3.395, 16.6], [-0.854, 3.348, 16.064], [4.814, 0.068, 16.992], [1.031, 0.098, 16.735], [4.89, 2.223, 16.653], [0.98, 2.266, 16.671], [1.074, 4.483, 17.665], [-2.773, 4.532, 17.571], [6.717, 0.993, 17.793], [2.935, 1.082, 17.842], [2.968, 3.334, 18.937], [-0.878, 3.265, 18.453], [2.906, 5.482, 18.632], [-0.798, 5.446, 18.733], [4.852, 2.096, 19.087], [1.045, 2.186, 18.936], [1.066, 6.469, 19.586], [-2.726, 6.473, 19.206], [0.993, 3.963, 20.418], [4.946, 4.106, 20.167], [-0.634, 1.505, 20.328], [2.727, 1.405, 20.378]]}, "structure_relaxed_in_r2scan": {"lattice_angstrom": [[7.553, 0.0, 0.0], [-3.777, 6.541, 0.0], [-2.587, -1.408, 37.88]], "species": ["Ni", "Ni", "Si", "Si", "Si", "Ni", "Si", "Ni", "Ni", "Ni", "Ni", "Ni", "Ni", "Ni", "Ni", "Ni", "Si", "Si", "Si", "Si", "O", "O", "O", "O", "O", "O", "O", "O", "O", "C", "C", "C", "C", "C", "C", "C", "C", "C", "C", "C", "C", "C", "C", "C", "C", "C", "C", "C", "C", "C", "C", "C", "C", "C", "C", "C", "C", "C", "C", "C", "C", "C", "C", "C", "C", "C", "C", "C", "C", "C", "C", "C", "C", "C", "C", "C", "C", "C", "C", "C", "C", "C", "C", "C", "C", "C", "C", "C", "C", "C", "C", "C", "C", "C", "C", "C", "C", "C", "C", "C", "C", "C", "C", "C", "C", "C", "C", "C", "C", "C", "C", "C", "C", "C", "C", "C", "C", "C", "C", "C", "C", "C", "C", "C", "C", "C", "C", "C", "C", "C", "C", "C", "C", "C", "C", "C", "C", "C", "C", "C", "C", "C", "C", "C", "C", "C", "C", "C", "C", "C", "C", "C", "C", "C", "C", "C", "C", "C", "C", "C", "C", "C", "C", "C", "C", "C", "C", "C", "C", "C", "C", "C", "C", "C", "C", "C", "C", "C", "C", "C", "C", "C", "C", "C", "C", "C", "C", "C", "C", "C", "C", "C", "C", "C", "C", "C", "C", "C", "C", "C", "C", "C", "C", "C", "C", "C", "C", "C", "C", "O", "O", "O", "O", "O", "O", "O", "O", "O", "Si", "Si", "Si", "Si", "Ni", "Ni", "Ni", "Ni", "Ni", "Ni", "Ni", "Ni", "Si", "Si", "Si", "Si", "Ni", "Ni", "Ni", "Ni", "Ni", "Ni", "Ni", "Ni", "Si", "Si", "Si", "Si", "Ni", "Ni", "Ni", "Ni", "Ni", "Ni", "Ni", "Ni", "Si", "Si", "Si", "Si", "Ni", "Ni", "Ni", "Ni", "Ni", "Ni"], "cartesian_positions_angstrom": [[5.484, 0.441, -16.891], [1.847, 0.376, -16.979], [3.609, 1.659, -16.368], [1.686, 4.786, -16.22], [-1.956, 4.746, -16.298], [-0.162, 3.302, -16.332], [-0.105, 1.08, -15.93], [-0.128, 6.229, -15.065], [5.292, 2.017, -14.998], [1.935, 2.055, -15.047], [3.561, 3.971, -14.866], [-2.661, 6.187, -14.694], [2.432, 6.25, -14.568], [0.971, 4.128, -14.283], [-1.442, 4.129, -14.239], [-0.12, 1.932, -13.867], [2.376, 2.837, -12.972], [5.197, 1.509, -12.916], [3.909, 5.228, -12.897], [-0.226, 5.682, -12.887], [3.778, 2.174, -12.027], [4.975, 0.022, -11.998], [2.571, 4.334, -11.981], [5.012, 4.376, -11.944], [2.506, 0.006, -11.936], [1.274, 2.182, -11.932], [0.018, 4.364, -11.917], [-1.264, 2.193, -11.91], [7.507, 0.005, -11.908], [2.516, -0.005, -10.546], [-2.524, 4.368, -10.547], [1.261, 2.178, -10.543], [3.78, 2.181, -10.542], [-1.255, 2.18, -10.525], [-0.002, 4.366, -10.531], [2.53, 4.357, -10.528], [5.031, 0.008, -10.532], [7.549, -0.005, -10.529], [2.519, 2.904, -10.03], [5.037, 2.911, -10.029], [1.263, 5.09, -10.037], [0.002, 2.909, -10.027], [3.775, 0.73, -10.032], [6.294, 0.728, -10.014], [1.259, 0.724, -10.026], [3.777, 5.088, -10.005], [-1.262, 5.088, -10.018], [2.522, 2.904, -8.481], [0.002, 2.91, -8.484], [5.03, 2.908, -8.48], [1.259, 0.726, -8.482], [6.289, 0.724, -8.473], [1.261, 5.093, -8.484], [3.776, 5.087, -8.47], [3.777, 0.732, -8.484], [-1.26, 5.085, -8.48], [-0.002, 5.818, -7.97], [1.262, 3.636, -7.972], [3.775, 3.634, -7.962], [2.518, 1.451, -7.966], [-1.26, 3.632, -7.966], [5.033, 1.456, -7.962], [-2.515, 5.814, -7.963], [2.515, 5.813, -7.959], [-0.0, 1.456, -7.971], [0.001, 5.812, -6.426], [-2.518, 5.814, -6.422], [3.773, 3.63, -6.423], [2.516, 1.456, -6.424], [1.262, 3.634, -6.428], [2.516, 5.814, -6.42], [-1.26, 3.633, -6.424], [5.038, 1.453, -6.421], [0.0, 1.451, -6.428], [1.257, 6.54, -5.908], [0.001, 4.358, -5.914], [6.297, 2.18, -5.91], [-1.258, 6.542, -5.915], [-3.777, 6.541, -5.908], [1.256, 2.181, -5.911], [2.517, 4.361, -5.908], [-2.521, 4.358, -5.911], [3.777, 2.178, -5.908], [1.259, 2.178, -4.369], [2.52, 4.361, -4.367], [-1.258, 2.181, -4.368], [5.036, -0.003, -4.366], [0.0, -0.001, -4.368], [-0.003, 4.362, -4.371], [2.519, -0.0, -4.372], [3.775, 2.179, -4.367], [5.037, 4.359, -4.37], [5.034, 2.906, -3.854], [3.779, 5.086, -3.854], [6.295, 0.727, -3.854], [0.002, 2.908, -3.855], [-1.261, 5.089, -3.854], [1.26, 0.724, -3.855], [2.517, 2.908, -3.854], [1.258, 5.084, -3.854], [3.777, 0.725, -3.854], [5.036, 2.907, -2.313], [3.777, 5.088, -2.313], [6.294, 0.727, -2.313], [0.0, 2.907, -2.313], [-1.259, 5.088, -2.313], [1.259, 0.727, -2.313], [2.518, 2.907, -2.313], [1.259, 5.088, -2.313], [3.777, 0.727, -2.313], [-1.259, 3.634, -1.799], [-2.518, 5.814, -1.799], [0.0, 1.454, -1.799], [1.259, 3.634, -1.799], [0.0, 5.814, -1.799], [2.518, 1.454, -1.799], [3.777, 3.634, -1.799], [2.518, 5.814, -1.799], [5.036, 1.454, -1.799], [-1.259, 3.634, -0.257], [-2.518, 5.814, -0.257], [0.0, 1.454, -0.257], [1.259, 3.634, -0.257], [0.0, 5.814, -0.257], [2.518, 1.454, -0.257], [3.777, 3.634, -0.257], [2.518, 5.814, -0.257], [5.036, 1.454, -0.257], [0.0, 4.361, 0.257], [-1.259, 6.541, 0.257], [1.259, 2.18, 0.257], [2.518, 4.361, 0.257], [1.259, 6.541, 0.257], [3.777, 2.18, 0.257], [5.036, 4.361, 0.257], [0.0, 0.0, 0.257], [-1.259, 2.18, 0.257], [0.0, 4.361, 1.799], [-1.259, 6.541, 1.799], [1.259, 2.18, 1.799], [2.518, 4.361, 1.799], [1.259, 6.541, 1.799], [3.777, 2.18, 1.799], [5.036, 4.361, 1.799], [0.0, 0.0, 1.799], [-1.259, 2.18, 1.799], [1.259, 5.088, 2.313], [3.777, 0.727, 2.313], [2.518, 2.907, 2.313], [3.777, 5.088, 2.313], [6.294, 0.727, 2.313], [5.036, 2.907, 2.313], [-1.259, 5.088, 2.313], [1.259, 0.727, 2.313], [0.0, 2.907, 2.313], [1.259, 5.088, 3.853], [3.777, 0.728, 3.854], [2.518, 2.907, 3.856], [3.778, 5.088, 3.855], [6.295, 0.727, 3.855], [5.035, 2.908, 3.854], [-1.259, 5.088, 3.852], [1.26, 0.728, 3.857], [0.002, 2.907, 3.854], [-0.001, 5.815, 4.364], [5.036, 1.455, 4.366], [-1.258, 3.634, 4.365], [1.259, 3.634, 4.369], [0.001, 1.455, 4.37], [2.518, 5.814, 4.368], [-2.517, 5.815, 4.369], [3.777, 3.633, 4.37], [2.518, 1.455, 4.372], [0.002, 5.813, 5.902], [-1.261, 3.634, 5.905], [5.035, 1.458, 5.906], [2.518, 5.813, 5.907], [1.258, 3.636, 5.912], [-2.52, 5.814, 5.91], [0.002, 1.456, 5.915], [3.781, 3.634, 5.914], [2.518, 1.455, 5.918], [5.033, 0.004, 6.411], [-0.003, 4.361, 6.422], [-2.515, 4.362, 6.429], [-0.001, -0.001, 6.424], [-1.256, 6.537, 6.418], [2.519, 4.358, 6.422], [1.26, 2.186, 6.435], [6.293, 2.186, 6.424], [3.78, 2.18, 6.433], [1.259, 6.542, 7.941], [0.006, 4.361, 7.967], [2.518, 4.361, 7.96], [3.775, 6.539, 7.964], [-1.26, 6.539, 7.961], [5.035, 4.362, 7.976], [1.262, 2.185, 7.989], [6.296, 2.182, 7.968], [3.778, 2.178, 7.992], [-1.251, 5.087, 8.463], [1.265, 5.096, 8.474], [3.776, 0.714, 8.473], [6.289, 0.727, 8.465], [1.259, 0.724, 8.476], [5.041, 2.908, 8.484], [-0.002, 2.909, 8.494], [2.523, 2.915, 8.501], [3.767, 5.088, 8.49], [1.267, 5.098, 9.866], [6.273, 0.761, 9.84], [1.259, 0.733, 9.86], [3.773, 5.107, 9.88], [-0.021, 2.92, 9.898], [2.578, 2.912, 9.909], [-1.249, 5.08, 9.922], [3.76, 0.657, 9.93], [5.037, 2.945, 9.951], [1.4, 6.497, 10.758], [3.688, 3.769, 10.86], [2.281, -0.002, 10.912], [-1.158, 3.562, 10.935], [1.311, 2.62, 11.507], [0.469, 0.418, 12.375], [-2.432, 4.619, 12.569], [1.025, 4.933, 12.647], [5.738, 0.597, 12.727], [3.119, 0.534, 12.868], [-0.656, 2.922, 13.019], [3.056, 3.316, 12.992], [3.039, 5.459, 13.796], [1.308, 1.985, 13.691], [-0.725, 5.049, 14.058], [4.79, 2.128, 13.923], [-2.498, 6.364, 14.575], [4.712, -0.098, 14.814], [1.229, 3.921, 14.93], [4.614, 4.048, 15.04], [-0.706, 1.293, 15.0], [2.926, 1.575, 15.232], [2.885, 5.581, 16.147], [-0.838, 5.532, 16.336], [2.951, 3.363, 16.602], [-0.838, 3.33, 16.039], [4.811, 0.036, 17.038], [1.032, 0.069, 16.766], [4.907, 2.178, 16.612], [0.986, 2.232, 16.656], [1.094, 4.443, 17.677], [-2.793, 4.495, 17.589], [6.728, 0.97, 17.805], [2.94, 1.06, 17.884], [2.97, 3.323, 18.964], [-0.88, 3.245, 18.417], [2.891, 5.469, 18.654], [-0.794, 5.404, 18.771], [4.847, 2.08, 19.08], [1.038, 2.171, 18.927], [1.054, 6.462, 19.597], [-2.725, 6.436, 19.229], [0.976, 3.918, 20.444], [4.971, 4.056, 20.194], [-0.625, 1.516, 20.344], [2.666, 1.411, 20.424]]}}], "notes_on_the_results": {"notes": ["the search could add or remove atoms at the chemical potentials given, as if from a reservoir, and the interface energy includes what that gained; had the two crystals been their only source, with pure elements left over, the same cells would give −3.36 J/m², or less if those elements reacted in turn"]}, "run_times": ["structure search with the learned potential PET-MAD, 2 runs (264 to 286 atoms): 1,860 to 1,868 s each on 16 vCPUs (AMD EPYC).", "r²SCAN relaxation in our DFT code (264 atoms): 715 s on 16 vCPUs (Intel Xeon).", "r²SCAN single point in our DFT code (264 atoms): 2,309 s on 16 vCPUs (AMD EPYC)."]}